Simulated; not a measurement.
{"formula": "Rb2LiRuCl6", "space_group": "P-3m1", "property": "refractive index and optical absorption", "method": {"name": "r²SCAN+rVV10 by independent particles, moved to HSE06's gap, without excitons, local fields, phonons or spin–orbit coupling", "program": "dft", "known_error": "We have no test on magnets, and in our tests on 54 other crystals with direct gaps over 1.2 eV, it missed the refractive index measured below the gap by 3% on average."}, "notes": ["The onsets share the error of HSE06's gap. In our one test on a magnet of a 4d or 5d metal HSE06's gap was about 2 eV wider than the measured one, and in 44 magnetic insulators of 3d metals it missed by 0.7 eV on average.", "The remaining notes are on the crystal's structure and ground state.", "Without a U, the gap in r²SCAN+rVV10 of a compound with moments on an open d shell can be several times too narrow.", "r²SCAN+rVV10 can choose the wrong magnetic order, or give one to a crystal that really has none."], "caution": "Some of these results are doubtful; see the notes after them.", "values": {"refractive_index_at_long_wavelengths": 1.83, "electronic_permittivity": 3.35, "refractive_index_at_589_nm": 1.94, "refractive_index_at_589_nm_by_polarisation": {"across c": 1.97, "along c": 1.88}, "birefringence_at_long_wavelengths": 0.03, "birefringence_at_589_nm": 0.164, "abbe_number": null, "onset_of_direct_absorption_at_1_per_μm_eV": 2.18, "onset_above_band_gap_eV": 0.13, "onset_of_direct_absorption_at_10_per_μm_eV": 4.17, "direct_absorption_at_589_nm_per_μm": 0.087, "efficiency_of_an_ideal_solar_cell_0.5_μm_thick_by_direct_absorption_percent": 10.6}, "structure": {"cell": {"a": 6.907, "c": 5.912}, "sites": [["Rb", "2d", "1/3", "2/3", 0.2604], ["Li", "1a", 0, 0, 0], ["Ru", "1b", 0, 0, 0.5], ["Cl", "6i", 0.1616, 0.8384, 0.7337]], "relaxed_in": "r²SCAN+rVV10", "starting_structure": "a calculated one from the Materials Project"}, "ground_state": {"method": "r²SCAN+rVV10", "program": "dft", "energy_above_hull_meV_per_atom": 0, "magnetic_order": "antiferromagnetic", "kind_of_order_is_decided_in_this_method": false}, "notes_on_the_results": {"notes": ["Every transition is moved up by 1.50 eV, which makes the least direct gap 2.07 eV, as in HSE06. That is also its band gap, to within 0.02 eV.", "The transition across r²SCAN+rVV10's least direct gap is forbidden or nearly so: its Kane energy 2|p|²/m is under 0.01 eV. No transition at that point up to 3.0 eV higher has a mean Kane energy of 1 eV.", "Some polarisation reaches 1 per μm at 2.16 eV, and at 2.64 eV all of them do, a spread of 0.48 eV. By axis, it is first reached at 2.17 eV across c and 2.64 eV along c. In between, the strongest absorption falls back to 0.01 per μm, at 2.42 eV.", "Up to 9 eV, the mean ε₂, smoothed by 0.1 eV, has 5 peaks, of which the lowest in energy and the most prominent are 0.38 at 2.3 eV, 1.2 at 4.3 eV, 4.0 at 6.1 eV and 3.6 at 7.7 eV.", "Light of 589 nm lies above the direct gap, so the index there is the real part of a complex one, which we haven't tested and which can change fast with the wavelength. The mean index rises by 0.0252 from 656 to 486 nm, for an Abbe number of 37.5, which doesn't count, since the crystal absorbs at or near those wavelengths.", "Sunlight (AM1.5G) offers 13.5 mA/cm² above the band gap of 2.05 eV, of which a film 500 nm thick on a mirror, with no reflection at its front, absorbs 6.6. With only the radiative loss of a perfect absorber with that gap, a film's efficiency would be 10.6%. That is as uncertain as the absorption near the edge.", "The shift exceeds the gap that it corrects, so the strength of the absorption near the edge is uncertain. Where that absorption is strong, the index is uncertain too, even at long wavelengths. In a magnet one shift for all transitions is crude, and those within an ion's own shell, which colour many such crystals, are missing. Its magnetic order, with its orbitals, has less symmetry than the given structure, and so adds to any difference between polarisations. Domains, or warmth, would average that part out.", "The order of its spins splits polarisations that the given structure makes alike, so the spread of the onsets is unsure, and the birefringence may owe something to that order.", "The remaining notes are on the crystal's structure and ground state.", "The magnetic order is undecided, since the lowest states are too close to rank with confidence.", "In its magnetic order, a distortion strains the crystal by up to 0.9% and shifts atoms by up to 0.04 Å, which is averaged out in the structure that is given.", "The ground state leaves out spin–orbit coupling, which is strong on Ru, and can change or remove the moments, and with them the order and any gap."]}, "run_times": {"this_property": ["HSE06 single point with band energies (20 atoms, 18 k-points, bands at 4 k-points, spin-polarised): 66 s on 16 vCPUs (Intel Xeon).", "r²SCAN+rVV10 single point with independent-particle optics (20 atoms, 144 k-points, 179 bands, k·p interpolation between the k-points, spin-polarised): 1.9 min on 16 vCPUs (Intel Xeon).", "r²SCAN+rVV10 single point with independent-particle optics (20 atoms, 144 k-points, 1 k-point for the optics, 40 empty bands, spin-polarised): 3.8 min on 16 vCPUs (Intel Xeon).", "Together these used 1.8 vCPU-hours."]}}